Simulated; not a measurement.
{"formula": "Ca2ZrTiSi2O10", "space_group": "P-1", "property": "point defect", "of": {"defect": "N on O's site", "site": ["O", "2i", 0.3894, 0.2396, 0.5691]}, "method": {"name": "r²SCAN supercell at one k-point, searched from several starting structures in PBEsol, relaxed in VASP, given its energies by single points in our DFT code, corrected for its size, and set against HSE06's band edges", "program": "VASP 6.6.1 for the supercells' structures, with our DFT code for their energies, our DFT code for the band edges and the permittivity, and pydefect 0.10.1 for the correction", "known_error": "Twenty-four acceptors' levels were 0.26 eV from measured ones on average, and mostly too deep; formation energies were 0.5 eV off for Schottky and Frenkel pairs, nearly all in halides, and a like calculation of neutral oxygen vacancies was 0.8 eV off. All those tests but the oxygen vacancies' had VASP's energies for the supercells, and not our DFT code's. The cells weren't relaxed again in our DFT code, which would usually change the energies only slightly. A capture's relaxation and emission peak are more sensitive to that."}, "notes": ["The remaining notes are on the crystal's structure and ground state.", "In a wide-gap oxide of Ti, V, Nb, Ta, Mo or W, the gap in r²SCAN is typically 0 to 15% below the measured edge of absorption, by our tests."], "caution": "Some of these results are doubtful; see the notes after them.", "values": {"host_band_gap_eV": 5.01, "stable_charges": [3, 2, 1, -1], "transition_levels": [{"charges": "+3/+2", "above_valence_band_eV": null, "below_conduction_band_eV": null}, {"charges": "+2/+1", "above_valence_band_eV": 1.98, "below_conduction_band_eV": 3.03}, {"charges": "+1/-1", "above_valence_band_eV": 2.21, "below_conduction_band_eV": 2.8}], "formation_energy_with_fermi_level_at_valence_band_top_eV": {"+3": null, "+2": null, "+1": null, "0": 2.65, "-1": 4.69}, "formation_energy_with_fermi_level_in_mid_gap_eV": 2.19, "growth_for_these_energies": {"favours_the_defect": "most", "chemical_potentials_from_elements_at_0_K_eV": {"N": -1.03, "O": -3.67}, "in_equilibrium_with": ["the phases into which the crystal would decompose, in its place", "N₂ gas at 1000 K and 1 bar", "solid CaSiO₃ from the Materials Project", "solid CaTiSiO₅ from the Materials Project", "solid TiN from the Materials Project"]}, "unpaired_electrons": {"+3": null, "+2": null, "+1": null, "-1": 0}, "capture_of_a_carrier": {"charge_before": 0, "captures": "electron", "zero_phonon_line_eV": 2.97, "relaxation_energy_eV": 1.55, "mean_phonon_energy_meV": 64, "huang_rhys_factor": 24.4, "classical_barrier_to_nonradiative_capture_eV": 0.32, "emission_peak_if_radiative_eV": 1.42, "emission_width_at_300_K_eV": 0.81}}, "structure": {"cell": {"a": 5.415, "b": 5.583, "c": 7.252, "alpha": 104.26, "beta": 102.65, "gamma": 106.41}, "sites": [["Ca", "2i", 0.3373, 0.6684, 0.7041], ["Zr", "1a", 0, 0, 0], ["Ti", "1b", 0, 0, 0.5], ["Si", "2i", 0.323, 0.6858, 0.2556], ["O", "2i", 0.0876, 0.9294, 0.7379], ["O", "2i", 0.0943, 0.6815, 0.3733], ["O", "2i", 0.2724, 0.3915, 0.1113], ["O", "2i", 0.323, 0.8888, 0.1289], ["O", "2i", 0.3894, 0.2396, 0.5691]], "relaxed_in": "r²SCAN", "starting_structure": "a calculated one from the Materials Project"}, "ground_state": {"method": "r²SCAN", "program": "our DFT code", "energy_above_hull_meV_per_atom": 10, "magnetic_order": "none"}, "notes_on_the_results": {"notes": ["Charges from +3 to −1 were calculated, in a supercell of 80 atoms whose images lie 10.2 Å apart. There, at one mean-value k-point, away from Γ, VASP relaxed 18 defect structures with PBEsol, and then, with r²SCAN, the best at each charge that the defect held. A relaxation stops, often at its first step in the second functional, once it is predicted to gain under 4 meV more in the first or 8 meV in the second, and that gain is counted. One that runs out of steps may have up to 50 meV left. The size correction (after Kumagai and Oba) uses a static permittivity of 12 to 28 by axis. Of three sites it is on the one that is lowest at a charge of −1, by 0.38 and 0.59 eV in PBEsol. Its other charges were started only there, and on another site its levels may differ. Of the five sites that O has, only three were calculated.", "Aligned by the mean electrostatic potential, HSE06's valence-band top lies 0.74 eV below r²SCAN's, and its conduction-band bottom 0.62 eV above r²SCAN's, whose gap is 3.64 eV with the supercell's settings. Unless it is said below, a deep level stays put while those edges move, so its depth changes by that edge's shift.", "The formation energies and levels are from single points in our DFT code with r²SCAN, at the same k-point, on the structures that VASP relaxed: the perfect cell's and the defect's at charges of +3, +2, +1, 0 and −1. The elements' energies are our DFT code's too, as the chemical potentials are. The structures, the spins, the orbitals that decide which states count and the relaxation that follows a capture are VASP's. So are r²SCAN's own gap and band edges above, and the energy by which the perfect crystal traps a carrier, which therefore compares only roughly with the energies here.", "The level (+1/−1) takes more than one electron at once (negative U), and there the charge 0 lies 0.17 eV higher.", "At a charge of −1, it has 1 Si at 1.70 Å, 1 Ti at 1.85 Å and 1 Ca at 2.48 Å, where O had 1 Si at 1.65 Å, 1 Ti at 2.02 Å and 1 Ca at 2.47 Å. At a charge of +1, it has 1 O at 1.49 Å, 1 Si at 1.75 Å, 1 Ti at 1.93 Å and 1 Ca at 2.66 Å, where O had 1 Si at 1.65 Å, 1 Ti at 2.02 Å and 1 Ca at 2.47 Å, and lies 0.9 Å off the site. At a charge of +2, with one unpaired electron and 85% of the atoms' spin on one N and one O, it has 1 O at 1.36 Å, 1 Si at 1.82 Å and 1 Ti at 2.05 Å, where O had 1 Si at 1.65 Å, 1 Ti at 2.02 Å and 1 Ca at 2.47 Å (of which 1 Ca is now 2.79 Å away), and lies 0.9 Å off the site. At a charge of +3, it has 2 O at 1.42 to 1.47 Å, 1 Si at 1.78 Å and 1 Ti at 1.99 Å, where O had 1 Si at 1.65 Å, 1 Ti at 2.02 Å and 1 Ca at 2.47 Å (of which 1 Ca is now 3.07 Å away), and lies 1.0 Å off the site, and one O atom has moved 1.4 Å towards the defect's site.", "These energies put the crystal 10 meV per atom above its competing phases of other formulas, which is within the functional's error, so it is taken as level with them, which narrows the chemical potentials' range or fixes them.", "At a charge of 0 the defect can capture an electron from the conduction-band bottom, which frees 2.97 eV. The atoms then move, by 3.1 amu^½ Å in mass-weighted distance, and give 1.55 eV to phonons, so the emission peaks at 1.42 eV. Of that relaxation, 0.42 eV is the correction for the cell's size, mostly for the ions' polarisation beyond it. The motion and its forces are only those within the cell. By the forces that set off that motion, the phonons' mean energy is 64 meV, and so the Huang–Rhys factor is 24. That makes the band 0.74 eV wide at half its height in the cold, and 0.81 eV at 300 K. The two states' parabolas cross 0.32 eV up, which is the classical barrier to capture without light. Any error in HSE06's gap passes into these energies. This capture is at the level (0/−1), 2.04 eV above the valence-band top and 2.97 eV below the conduction-band bottom. That isn't among the levels above, since the state at a charge of 0 misses being stable by 0.17 eV where it comes nearest. In that state, with one unpaired electron and 66% of the atoms' spin on one N, it has 1 Si at 1.73 Å, 1 Ti at 1.96 Å and 1 Ca at 2.54 Å, where O had 1 Si at 1.65 Å, 1 Ti at 2.02 Å and 1 Ca at 2.47 Å. Stiff modes rule the phonons' mean energy, so the Huang–Rhys factor is a lower bound. The electron is taken from its band's edge, though by this method it first traps itself in this crystal, by 0.89 eV, which would lower the zero-phonon line by as much. In our tests in GaN, this method's emission peaks were 0.15 to 0.9 eV too low.", "N₂ and O₂ are taken as no richer than at 1000 K and 1 bar, and all else is at 0 K. With the Fermi level near enough to the valence-band top, or less than 0.32 eV below the conduction-band bottom, its energy is below zero, so it would form until it had pushed the Fermi level back.", "The level (+3/+2) lies inside r²SCAN's own valence band, and would leave the gap if it moved with that edge to HSE06's. By this method, the last hole at a charge of +3 is bound hardly more deeply, if at all, than one that traps itself in the perfect crystal, which gains 1.06 eV with its self-interaction avoided. So it may belong or pass to the host, and that charge may not be stable. Only the nearest neighbours are listed, so longer bonds may be left out. In such a compound of Ti, HSE06's gap may be too wide as well as too narrow, and the levels' depths err with it. The edges' error also passes into the formation energies of charged states, and of those with a shallow or localised carrier.", "With two or more holes, this defect may have a lower structure than the search found, since the atoms around it can then bond or move in more ways than were tried. So the values that this is likeliest to change aren't given, and the others are for the structures that were found."]}, "run_times": {"this_property": ["Our DFT code, r²SCAN single point (16 atoms, 60 k-points): 15 s on 4 vCPUs (Intel Xeon).", "Our DFT code, HSE06 single point with band energies (16 atoms, 36 k-points, bands at 2 k-points): 55 s on 16 vCPUs (AMD EPYC).", "Our DFT code, r²SCAN single point with band energies (16 atoms, 120 k-points, bands at 4 k-points): 9 s on 16 vCPUs (AMD EPYC).", "Our DFT code, r²SCAN DFPT Γ-point phonons, permittivity and Born charges with their ground state (16 atoms, 60 k-points, further k-points of its own for the field's response): 39 s on 16 vCPUs (AMD EPYC).", "pydefect, finite-size charge corrections, 21 runs: 2 to 3 s each on 4 vCPUs (Intel Xeon), summing to 44 s.", "Our DFT code, r²SCAN single point, 6 runs (80 atoms, 1 k-point): from 19 s to 2.6 min (charged cell) on 4 vCPUs (Intel Xeon), summing to 6.6 min.", "Its runs, timed or not, include those on the perfect crystal, and any on an element, but not those behind its hull of competing phases."]}}